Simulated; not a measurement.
{"molecule": "BH2(PH3)", "what": "The cross section and rate for the ionisation of dihydrido(phosphine)boron by electrons, with its polarisability, in the gas", "formula": "H5BP", "ligands": {"PH3": "phosphine"}, "about": "Each species is calculated as one molecule in vacuum, in its lowest form found. Molecules are chosen to fill series, and some have never been made.", "series": ["The ions of MH2(PH3), in the gas", "The ions of B(PH3)X2, in the gas", "The ions of BH2L (L neutral), in the gas", "The ions of BHₙ(PH3), in the gas"], "method": {"structure": "The lowest form found of the neutral, a doublet, from starts that the learned potential OrbMol-v2 proposed. It was relaxed in ωB97X-D3(BJ), in PySCF.", "cross_section": "The binary-encounter-Bethe (BEB) model of Kim and Rudd (Phys. Rev. A 50, 3954), a formula with no fitted constant, on the binding and kinetic energies of Hartree–Fock orbitals from PySCF 2.15.1. Those are in def2-TZVP. The level with the largest share (100%) of the orbital that ωB97X-D3(BJ)'s ion lacks is moved to ωB97M-V's vertical ionisation energy, as is any that lies above that, and the others keep Hartree–Fock's energies, which are often too deep. The rates depend strongly on those levels, so they're rougher than the peak. It's the total over all the ions that a collision gives, but leaves out excitation followed by autoionisation. Orbitals of like energies are listed together. Atoms beyond Ne have that basis uncontracted, and SBKJC core potentials, after Huo and Kim (Chem. Phys. Lett. 319, 576). Ionisation from those cores is left out.", "on_G₀W₀'s_levels": "The same sum, on ωB97X-D3(BJ)'s orbitals in that basis, with their binding energies from PySCF's G₀W₀ (density-fitted, by analytic continuation), and with no level moved. Each estimates a band of the photoelectron spectrum, without spin–orbit coupling, though beyond about 20 eV a real band often breaks up into satellites. Levels that DFT puts deeper than 40 eV only keep DFT's energies, and are marked so. A level's make-up is Löwdin's, in the free atoms' orbitals. Each spin has levels of its own, which only roughly stand for the ion's multiplets.", "dipole_and_polarisability": "ωB97M-V without its VV10 term, in PySCF, with all electrons in x2c-TZVPPall and diffuse functions. The polarisability is the electronic part alone, from the dipole in small static fields."}, "checks_against_measurements": ["On 13 measured peak cross sections of main-group molecules (etchants, CO2 and halides of Si, Ga, Ge and Sn), BEB on Hartree–Fock's levels is off by a mean of 1.54 Å² (20.6%), and it misses the limits that were set beforehand (20% in values, 50% in their differences, and 85% of those with the right sign). Its mean signed error is -9.8%, and its largest is 3.71 Å². Its differences between related molecules are 38% off, and 10 of the 11 that are clearly not zero have the right sign. On those 13, BEB on G₀W₀'s levels is off by 22.7%, and misses the limits too. On 7 more (alcohols, oxides of nitrogen and C2H2), which are too few to judge, the two are off by 12.5% and 20.6%, or 16.1% and 19.5% with a rough value for SiMe4.", "The rates, and the cross sections away from the peak, aren't checked.", "On 240 measured photoelectron bands up to 20 eV, of 50 small closed-shell molecules with no metal (matched in order), G₀W₀ is off by a mean of 0.24 eV (1.6%) and at most 1.0 eV, which passes the limit of 3% that was set beforehand. On 58 measured first bands of closed shells, many with heavy atoms, G₀W₀ is off by a mean of 0.15 eV (1.3%) and at most 0.5 eV, which passes the limit of 3% that was set beforehand. Radicals' aren't checked.", "On 16 measured polarisabilities (of hydrides, halides, three metallocenes and OsO4), ωB97M-V is off by a mean of 0.31 Å³ (3.6%), which passes the limit of 6% that was set beforehand, as do its trends. It had no case like this one, so this counts as unchecked."], "vertical_ionisation_energy_eV": {"ωB97M-V": 6.87, "PBE0-D3(BJ)": 7.06, "r²SCAN-D4": 7.18, "B2GP-PLYP-D3(BJ)": 6.83, "CCSD(T)": 6.88}, "Hartree–Fock_orbitals_[binding_eV,kinetic_eV,electrons]": [[7.1, 17.5, 1, "moved to the ionisation energy"], [12.6, 19.4, 3], [12.9, 19.6, 1], [15.1, 16.6, 1], [15.9, 16.4, 3], [17.5, 21.6, 1], [18.8, 21.6, 1], [25.0, 10.8, 2], [205.4, 296.6, 2]], "BEB_cross_section_Å²": {"8 eV": 0.266, "10 eV": 0.715, "12 eV": 1.07, "15 eV": 1.91, "20 eV": 3.67, "30 eV": 6.09, "50 eV": 7.66, "70 eV": 7.72, "100 eV": 7.19, "200 eV": 5.34, "500 eV": 2.98, "1000 eV": 1.77}, "its_peak": {"eV": 60, "Å²": 7.78}, "BEB_rate_coefficient_for_Maxwellian_electrons_m³_per_s": {"kT = 2 eV": {"value": 7.6e-16, "with_the_methods'_highest_and_lowest_ionisation_energies": [6.2e-16, 7.8e-16]}, "kT = 3 eV": {"value": 3.6e-15, "with_the_methods'_highest_and_lowest_ionisation_energies": [3.1e-15, 3.7e-15]}, "kT = 5 eV": {"value": 1.6e-14, "with_the_methods'_highest_and_lowest_ionisation_energies": [1.5e-14, 1.6e-14]}, "kT = 10 eV": {"value": 6.6e-14, "with_the_methods'_highest_and_lowest_ionisation_energies": [6.3e-14, 6.6e-14]}}, "on_G₀W₀'s_levels": {"G₀W₀_levels_[binding_eV,kinetic_eV,electrons,make-up]": [[7.0, 18.5, 1, "71% B 2p"], [12.1, 19.7, 3, "45% H 1s, 38% B 2p"], [12.4, 19.9, 1, "33% H 1s, 30% B 2p"], [14.6, 16.5, 1, "48% H 1s, 47% P 3p"], [15.1, 16.4, 2, "48% H 1s, 46% P 3p"], [15.4, 16.4, 1, "47% H 1s, 45% P 3p"], [16.3, 22.2, 1, "35% B 2s, 34% H 1s"], [16.9, 22.3, 1, "36% B 2s, 33% H 1s"], [22.5, 10.8, 2, "54% P 3s, 32% H 1s"], [185.2, 296.2, 2, "99% B 1s", "DFT's"]], "BEB_cross_section_Å²": {"8 eV": 0.229, "10 eV": 0.655, "12 eV": 1.0, "15 eV": 1.99, "20 eV": 4.02, "30 eV": 6.64, "50 eV": 8.25, "70 eV": 8.27, "100 eV": 7.67, "200 eV": 5.66, "500 eV": 3.14, "1000 eV": 1.86}, "its_peak": {"eV": 60, "Å²": 8.35}, "BEB_rate_coefficient_for_Maxwellian_electrons_m³_per_s": {"kT = 2 eV": 7.2e-16, "kT = 3 eV": 3.6e-15, "kT = 5 eV": 1.7e-14, "kT = 10 eV": 7.1e-14}, "agreement": "Its first level, at 6.96 eV, is 1% above ωB97M-V's vertical ionisation energy. Its peak is 7% above that on Hartree–Fock's levels, and its rate at kT = 3 eV is within 1% of theirs."}, "in_ωB97M-V": {"dipole_moment_D": 3.32, "mean_polarisability_Å³": 7.62}, "atoms_in_ωB97X-D3(BJ)_Å": "B 0.000 0.000 0.000; H -0.692 -0.968 0.075; H -0.313 1.123 0.251; P 1.796 -0.299 -0.312; H 2.742 -0.558 0.723; H 2.095 -1.404 -1.128; H 2.484 0.750 -0.946", "run_times": ["ωB97X-D3(BJ) relaxations of a neutral species, with its vibrations, and its single points in four functionals and with spin–orbit coupling, and its ions at that structure, its Hartree–Fock orbitals and its dipole in small fields, in PySCF (7 atoms): 155 s on 4 vCPUs (AMD EPYC).", "ωB97X-D3(BJ) single points of a neutral and its cation, with the neutral's Hartree–Fock orbitals and G0W0 levels, in PySCF (7 atoms): 20 s on 4 vCPUs (AMD EPYC)."]}